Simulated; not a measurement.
{"formula": "Ni15ZnAl4", "space_group": "P4/mmm", "property": "magnetocrystalline anisotropy and orbital moments", "method": {"name": "r²SCAN with spin–orbit coupling, in the projected form, by second variation, summed by tetrahedra, without the spins' canting", "program": "dft", "known_error": "On 20 ferromagnetic metals in our tests, given their measured structures and orders, it had the measured easy direction for 16 and the anisotropy constant within a factor of two for 10, but another order can reverse its sign. r²SCAN has no unique form for spins that can tilt. On 60 random magnets with small cells, in the DFT code but with smearing, older PAW data and coarser k-meshes, the spin–orbit part in its multicollinear form, which we trust less, differed from the projected form's by a median of 21%, and had the other sign for 6."}, "notes": ["The anisotropy is for 0 K, and includes the dipolar energy. We haven't tested the orbital moments against measurements.", "An element's sites are numbered as they come in the structure.", "The remaining notes are on the crystal's structure and ground state.", "r²SCAN can give a metal moments that are too large, or that the real one lacks, and can choose the wrong order."], "caution": "Some of these results are doubtful; see the notes after them.", "values": {"anisotropy_constant_MJ_per_m3": 0.012, "anisotropy_energy_meV_per_magnetic_atom": 0.0011, "easy_axis": "c", "direction_is_clear_of_the_k_point_error": false, "spin_magnetisation_T": 0.27, "orbital_moments_μB": {"spins along c": {"Ni1": 0.035, "Ni2": 0.021, "Ni3": 0.02, "Ni4": 0.018, "Ni5": 0.025, "Ni6": 0.021}, "spins along a": {"Ni1": 0.031, "Ni2": 0.019, "Ni3": 0.021, "Ni4": 0.022, "Ni5": 0.026, "Ni6": 0.02}}}, "structure": {"cell": {"a": 3.528, "c": 17.637}, "sites": [["Ni", "1a", 0, 0, 0], ["Ni", "2e", 0, 0.5, 0.5], ["Ni", "2g", 0, 0, 0.2006], ["Ni", "2g", 0, 0, 0.4001], ["Ni", "4i", 0, 0.5, 0.1005], ["Ni", "4i", 0, 0.5, 0.3002], ["Zn", "1c", 0.5, 0.5, 0], ["Al", "2h", 0.5, 0.5, 0.1997], ["Al", "2h", 0.5, 0.5, 0.4001]], "relaxed_in": "r²SCAN", "starting_structure": "a calculated one from the Alexandria database"}, "ground_state": {"method": "r²SCAN", "program": "dft", "energy_above_hull_meV_per_atom": 5, "magnetic_order": "ferromagnetic"}, "notes_on_the_results": {"notes": ["Spin–orbit coupling is added to the collinear state by second variation. In r²SCAN the spin moments within atomic spheres are Ni1 0.50, Ni2 0.37, Ni3 0.40, Ni4 0.37, Ni5 0.45, Ni6 0.38, Al1 −0.03, Al2 −0.03 μB.", "The easy axis comes out as c. Spins at right angles to it, along a, cost 0.0011 meV per magnetic atom more, so K = 0.0118 MJ/m³, to within about 0.0148 from the k-points and how they are summed. K is too near its error, so which direction is easier isn't settled.", "In meV per magnetic atom, the energy along a less that along c is made of +0.0016 from spin–orbit coupling in second variation with smearing, −0.0005 from removing the smearing and +0.0000 from the dipolar fields between the atoms (without a sample's shape). Half the change in each element's spin–orbit energy is Ni +0.0017, Zn −0.0001, Al +0.0000. That splits what two elements cause together equally between them, and would add up to the first part if second order were exact.", "Orbital moments are means over a site's atoms, projected on orthogonalised (Löwdin) atomic orbitals, in second variation, and positive where parallel to the atom's spin.", "The anisotropy field 2|K|/M would be 0.109 T and the hardness 0.45, but no field, magnetic hardness or energy product is given as a value, since K's sign isn't settled.", "The dipolar part is summed over the spin density of the run without spin–orbit coupling. It leaves out each atom's field on itself, taking an atom to be all the points that lie nearest to it.", "In its projected form, r²SCAN sees the spin density only along the direction that is being tested, so a tilt of the spins away from that direction has no exchange field. Symmetry lets the spins cant when they lie along some of these directions. The projected form leaves out the energy of that canting, which can exceed the whole anisotropy, and reverse its sign.", "The finest k-mesh has 2,904 points. The directions' energies are summed on it by tetrahedra, which have no smearing but converge more slowly with the k-mesh. The density, the spin and orbital moments and the elements' shares have a Gaussian smearing of 0.1 eV. The PAW data and the cutoff, of 528 eV, are the defaults of the DFT code."]}, "run_times": {"this_property": ["r²SCAN single point (20 atoms, 363 k-points, spin-polarised): 43 s on 8 vCPUs (Intel Xeon).", "NumPy and SciPy, dipolar sum over the spin density: 8 s on 8 vCPUs (Intel Xeon).", "r²SCAN single point with force-theorem magnetic anisotropy, continued from the converged state (20 atoms, 363 k-points, 2,904-point k-mesh for the non-self-consistent bands, spin-polarised): 8.9 min on 8 vCPUs (Intel Xeon).", "Together these used 78 vCPU-minutes."]}}